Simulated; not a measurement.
{"formula": "K2MnSnBr6", "space_group": "R-3", "property": "relaxed structure and formation energy", "method": {"name": "r²SCAN+U+rVV10 (U = 1.7 eV on Mn)", "program": "dft", "known_error": "On oxides and halides with a U in our tests, it missed measured formation enthalpies by 0.03 eV per atom and volumes by 2% on average. Its competing phases and elements may have used any of our builds. Put on one zero, their energies agreed within 0.13 meV per atom in nine of ten, but about one magnetic run in fifty ended in another state."}, "notes": ["A learned potential took the relaxation's first steps, and DFT finished it. No distortion of lower symmetry was looked for, except any that an order of spins or orbitals brings, so the crystal may be unstable against one.", "The values with spin–orbit coupling rest on a further run, with no atom moved and the spins started along c. All the others leave it out.", "The hull is built from a list of measured and predicted phases of these elements, in the same method. Most of those were relaxed by a learned potential and then loosely by DFT, which in a few left the potential's cell as it was.", "The energies of the metals with a U, and of O₂, F₂ and Cl₂, each have a shift that is fitted to measured formation enthalpies.", "The formation energy is relative to bcc K, Mn's fitted energy, grey Sn and solid Br₂.", "Our list of phases has no other structure of this formula, so none was compared.", "Its gap is called direct or indirect in the zone of the magnetic cell, which is twice as large as the crystal's primitive cell and folds its bands.", "In our tests on five chlorides and bromides, the gap in r²SCAN with a U was up to 1.5 eV too narrow.", "r²SCAN+U+rVV10 can choose the wrong magnetic order, or give one to a crystal that really has none."], "structure": {"cell": {"a": 7.815, "c": 18.385}, "sites": [["K", "6c", 0, 0, 0.2307], ["Mn", "3a", 0, 0, 0], ["Sn", "3b", 0, 0, 0.5], ["Br", "18f", 0.0218, 0.4224, 0.7488]], "relaxed_in": "r²SCAN+U+rVV10 (U = 1.7 eV on Mn)", "before_relaxation": {"source": "a calculated one from the Alexandria database", "space_group": "R-3", "cell": {"a": 7.884, "c": 18.868}, "sites": [["K", "6c", 0, 0, 0.2285], ["Mn", "3a", 0, 0, 0], ["Sn", "3b", 0, 0, 0.5], ["Br", "18f", 0.0232, 0.4278, 0.7481]]}}, "values": {"formation_energy_eV_per_atom": -1.396, "energy_above_hull_meV_per_atom": 45, "band_gap_eV": 2.8, "gap_is_direct": false, "least_direct_gap_eV": 2.87, "density_g_per_cm3": 3.75, "volume_Å3_per_atom": 32.41, "magnetic_order": "antiferromagnetic", "kind_of_order_is_decided_in_this_method": true, "net_moment_μB_per_formula_unit": 0.0, "formation_energy_with_spin_orbit_eV_per_atom": -1.39, "band_gap_with_spin_orbit_eV": 2.75, "dimensions_of_bonding": 3, "is_polar": false, "nearest_neighbours_Å": {"Mn–Br": 2.68, "Sn–Br": 2.94, "K–Br": 3.24}, "neighbours": {"K": "6 Br (3 at 3.24 and 3 at 3.52 Å) [3 more Br at 4.22 Å]", "Mn": "6 Br at 2.68 Å [MnBr₆ octahedron]", "Sn": "6 Br at 2.94 Å [SnBr₆ octahedron, angles 85 to 95°]", "Br": "1 Mn at 2.68 Å, 1 Sn at 2.94 Å and 2 K at 3.24 and 3.52 Å"}, "lowest_mixture_of_other_formulas": [{"formula": "KMnBr3", "space_group": "Pnma", "share_of_atoms": 0.417, "formation_energy_eV_per_atom": -1.572, "structure_is_from": "the Materials Project"}, {"formula": "KSn2Br5", "space_group": "I4/mcm", "share_of_atoms": 0.4, "formation_energy_eV_per_atom": -1.143, "structure_is_from": "the Materials Project"}, {"formula": "K4MnBr6", "space_group": "R-3c", "share_of_atoms": 0.183, "formation_energy_eV_per_atom": -1.795, "structure_is_from": "the Materials Project"}], "energy_above_that_mixture_meV_per_atom": 45}, "notes_on_the_results": {"notes": ["Through its 6 Br, Mn shares corners with 6 Sn. Through its 6 Br, Sn shares corners with 6 Mn. That count leaves out K.", "Occupations of the d shells' natural orbitals, out of 1 for each spin, with U = 1.7 eV on Mn: Mn, majority 1.00 × 3, 0.99 × 2 and minority 0.10 × 2, 0.02 × 3."]}, "run_times": {"relaxation_and_ground_state": ["The learned potential PET-OMat, first guess at the structure, which DFT may not use (10 atoms): 7 s on 4 vCPUs (AMD EPYC).", "r²SCAN+U+rVV10 single point, 4 runs (10 atoms, spin-polarised): from 6 s (3×3×3 k-mesh, light settings) to 8 s (4×4×4 k-mesh, light settings) on 4 vCPUs (AMD EPYC), summing to 29 s.", "r²SCAN+U+rVV10 single point, 6 runs (spin-polarised): from 5 s (20 atoms, 25 k-points, light settings) to 25 s (20 atoms, 64 k-points) on 16 vCPUs, summing to 72 s.", "r²SCAN+U+rVV10 relaxation (10 atoms, 3×3×3 k-mesh, spin-polarised, 4 steps): 8 s on 16 vCPUs (Intel Xeon).", "r²SCAN+U+rVV10 single point with band energies, 3 runs (20 atoms, spin-polarised): from 12 s (12 k-points, bands at 9 k-points) to 68 s (64 k-points, bands at 89 k-points) on 16 vCPUs (Intel Xeon), summing to 2.1 min.", "r²SCAN+U+rVV10+SOC single point with band energies (20 atoms, 12 k-points, bands at 9 k-points): 44 s on 16 vCPUs (Intel Xeon).", "Together these used 70 vCPU-minutes."]}}